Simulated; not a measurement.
{"formula": "Sr6Au2N3Cl", "space_group": "P-3m1", "property": "orbital make-up of the electronic states", "method": {"name": "r²SCAN, with Löwdin's projections of the states", "program": "our DFT code", "known_error": "In our tests on 61 crystals, our DFT code and VASP agreed within 0.05 eV on a centre and 1 point on a share nine times in ten, but another choice of orbitals often changes a share by 10 to 60% of itself, and typically moves a centre by 0.1 eV, or by 0.3 for an early metal's d and 0.7 for a metal's p."}, "notes": ["Our DFT code projects the states on free atoms' orbitals, made orthogonal by Löwdin's method, and our own script averages over energy, so counts and shares are approximate.", "A shell's centre is the mean energy of the middle 80% of its filled states, over all its element's atoms, and its marks are the means around their 10% and 90% points. Its count includes its share of the bonds, so a formally empty shell has one too.", "What a shell has below the lowest energy that is counted, as in the 2s bands of N, O and F, is left out, so its count can be short.", "Energies are from the valence-band top, and states are counted down to −12 eV. A shell may have gaps between its marks, so its centre is a mean and needn't be a level. Weight in a distant band can pull a mark far out, and the centre too.", "The shares of the highest filled and the lowest empty state are means over any states that are degenerate with them. Those within 0.3 eV can differ, since a flatter band nearby can outweigh that state.", "The rest of the states lies in shells that aren't named, such as most elements' outer s, or in no orbital, as between the atoms. At the lowest empty state it is so large that the named shells are a poor description. Most metals' empty p shells aren't projected on, so their neighbours' counts and shares take in part of that weight.", "The empty d shell of Sr is projected on for the shares, and not for the counts.", "The d shell of Sr is wide enough to take in part of the neighbours' states, so its weight in the filled states can be too high.", "These states are calculated without spin–orbit coupling, which would split Au 5d.", "The remaining notes are on the crystal's structure and ground state.", "With spin–orbit coupling a gap in r²SCAN is usually too narrow, so it needn't be nearer the real one than the gap without."], "caution": "The crystal's structure or ground state is in some doubt; see the notes after the results.", "structure": {"cell": {"a": 3.882, "c": 21.91}, "sites": [["Sr", "2c", 0, 0, 0.2776], ["Sr", "2d", "1/3", "2/3", 0.0617], ["Sr", "2d", "1/3", "2/3", 0.5994], ["Au", "2d", "1/3", "2/3", 0.8304], ["N", "1a", 0, 0, 0], ["N", "2d", "1/3", "2/3", 0.3401], ["Cl", "1b", 0, 0, 0.5]], "relaxed_in": "r²SCAN", "starting_structure": "a calculated one, made by putting other elements into a structure from the Materials Project or the Crystallography Open Database and relaxing it with the learned potential PET-OMat"}, "values": {"filled_shells": {"Au 5d": {"electrons_per_atom": 9.9, "centre_eV": -3.48, "lower_mark_eV": -3.7, "upper_mark_eV": -3.0}, "N 2p": {"electrons_per_atom": 4.8, "centre_eV": -0.3, "lower_mark_eV": -0.8, "upper_mark_eV": 0.0}, "Cl 3p": {"electrons_per_atom": 5.8, "centre_eV": -4.83, "lower_mark_eV": -5.3, "upper_mark_eV": -4.2}}, "shares_within_0.3_eV_of_the_valence_band_top_percent": {"N 2p": 75, "Sr 4d": 20, "the rest": 5}, "shares_within_0.3_eV_of_the_conduction_band_bottom_percent": {"Sr 4d": 52, "N 2p": 7, "Au 5d": 1, "the rest": 39}, "shares_of_the_highest_filled_state_percent": {"N 2p": 79, "Sr 4d": 16, "Au 5d": 1, "the rest": 5}, "shares_of_the_lowest_empty_state_percent": {"Sr 4d": 54, "N 2p": 6, "the rest": 40}}, "ground_state": {"method": "r²SCAN", "program": "our DFT code", "energy_above_hull_meV_per_atom": 5, "magnetic_order": "none"}, "notes_on_the_results": {"notes": ["The remaining notes are on the crystal's structure and ground state.", "In our tests on compounds of Rh, Ir, Pd, Pt or Au with oxygen or a halogen, so narrow a gap in r²SCAN was typically 45 to 65% narrower than HSE06's, which may itself be too wide."]}, "run_times": {"this_property": ["Our DFT code, r²SCAN single point with density of states, 2 runs (12 atoms, 243 k-points, 867-point k-mesh for the density of states): 18 to 24 s each on 16 vCPUs (Intel Xeon).", "Of these, the runs added for the analysis of the shells (methods run: r²SCAN) used 6.4 vCPU-minutes.", "Of these, the runs added for the analysis of the band edges (methods run: r²SCAN) used 4.8 vCPU-minutes.", "A calculation may also rest on runs that weren't added for it."]}}